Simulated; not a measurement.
{"formula": "Tl3La2TbS6", "space_group": "C2/m", "property": "relaxed structure and formation energy", "method": {"name": "r²SCAN+rVV10", "program": "our DFT code"}, "notes": ["A learned potential took the relaxation's first steps, and DFT finished it. No distortion of lower symmetry was looked for, except any that an order of spins or orbitals brings, so the crystal may be unstable against one.", "The values with spin–orbit coupling rest on a further run, with no atom moved. All the others leave it out. In our tests on six compounds, our DFT code and VASP differed by 0.01 eV per atom on average in the coupling's effect on the formation energy.", "The hull is built from a list of measured and predicted phases of these elements, in the same method. Most of those were relaxed by a learned potential and then loosely by DFT, which in a few left the potential's cell as it was.", "A label such as Tl1 counts that element's sites, in the structure's order.", "Our list of phases has no other structure of this formula, so none was compared.", "Tb is calculated as trivalent, with its 4f electrons held in the core, so their moment and levels are left out. Its PAW file is pslibrary's, regenerated with an added f projector that was set by agreement with VASP.", "Holding 4f in the core leaves false steps in formation energy from one lanthanide to the next. The energy above the hull mostly cancels these steps. A frozen 4f shell overstates the lanthanides' contraction. In our r²SCAN tests against measured cells, insulators' volumes were typically 2% too large with Pr or Nd and 1 to 2% too small with Dy to Tm, against 0.5% too large with Y, La or Lu.", "The gap in r²SCAN+rVV10 is usually too narrow, but the 4f levels that are left out, above all Pr's and Tb's, can really lie inside a wide gap, and make the real one narrower still.", "Its values with spin–orbit coupling are our DFT code's without it, plus the changes that VASP finds in r²SCAN, since our DFT code can't add it with our PAW files that hold 4f electrons in the core."], "structure": {"cell": {"a": 7.228, "b": 12.51, "c": 7.772, "beta": 108.01}, "sites": [["Tl", "2a", 0, 0, 0], ["Tl", "4g", 0, 0.3326, 0], ["La", "4h", 0, 0.1666, 0.5], ["Tb", "2d", 0, 0.5, 0.5], ["S", "4i", 0.2486, 0, 0.7083], ["S", "8j", 0.2288, 0.3396, 0.7046]], "relaxed_in": "r²SCAN+rVV10", "before_relaxation": {"source": "a calculated one from the Alexandria database", "space_group": "C2/m", "cell": {"a": 7.29, "b": 12.619, "c": 7.848, "beta": 108.01}, "sites": [["Tl", "2a", 0, 0, 0], ["Tl", "4g", 0, 0.3336, 0], ["La", "4h", 0, 0.1668, 0.5], ["Tb", "2d", 0, 0.5, 0.5], ["S", "4i", 0.246, 0, 0.7042], ["S", "8j", 0.2283, 0.3391, 0.7016]]}}, "values": {"formation_energy_eV_per_atom": -1.731, "energy_above_hull_meV_per_atom": 13, "band_gap_eV": 2.0, "gap_is_direct": false, "least_direct_gap_eV": 2.27, "density_g_per_cm3": 6.17, "volume_Å3_per_atom": 27.85, "magnetic_order_without_4f_moments": "none", "formation_energy_with_spin_orbit_eV_per_atom": -1.697, "band_gap_with_spin_orbit_eV": 1.95, "least_direct_gap_with_spin_orbit_eV": 2.19, "dimensions_of_bonding": 3, "is_polar": false, "nearest_neighbours_Å": {"Tb–S": 2.77, "La–S": 2.88, "Tl–S": 3.21}, "neighbours": {"Tl1": "6 S (4 at 3.22 and 2 at 3.30 Å) [TlS₆ octahedron, angles 77 to 103°]", "Tl2": "6 S (2 at 3.21, 2 at 3.22 and 2 at 3.31 Å) [TlS₆ octahedron, angles 77 to 101°]", "La": "6 S (4 at 2.88 and 2 at 2.90 Å) [LaS₆ octahedron, angles 83 to 95°]", "Tb": "6 S (4 at 2.77 and 2 at 2.78 Å) [TbS₆ octahedron]", "S1": "1 Tb at 2.78 Å, 2 La at 2.90 Å and 3 Tl (2 at 3.21 and 1 at 3.30 Å)", "S2": "1 Tb at 2.77 Å, 2 La at 2.88 Å and 3 Tl (2 at 3.22 and 1 at 3.31 Å)"}, "lowest_mixture_of_other_formulas": [{"formula": "TlLa5S8", "space_group": "I-4", "share_of_atoms": 0.467, "formation_energy_eV_per_atom": -2.313, "structure_is_from": "the Materials Project"}, {"formula": "Tl3TbS3", "space_group": "P2_1/m", "share_of_atoms": 0.467, "formation_energy_eV_per_atom": -1.177, "structure_is_from": "Alexandria"}, {"formula": "TlTbS2", "space_group": "R-3m", "share_of_atoms": 0.067, "formation_energy_eV_per_atom": -1.734, "structure_is_from": "the Materials Project"}], "energy_above_that_mixture_meV_per_atom": 13}, "notes_on_the_results": {"notes": ["Through its 6 S, each Tl shares edges with 6 Tl, 4 La and 2 Tb, and corners with 4 La and 2 Tb. Through its 6 S, La shares edges with 6 Tl, 3 La and 3 Tb, and corners with 6 Tl. Through its 6 S, Tb shares edges with 6 Tl and 6 La, and corners with 6 Tl.", "The formation energy is relative to hcp Tl, double hcp La, hcp Tb (taken without spin, though weak 5d moments would lower that metal by about 20 meV per atom in r²SCAN with 4f frozen) and orthorhombic S₈.", "No moments survive from a start with parallel spins.", "The band gap is indirect, from the zone-boundary point k = (0, 0, 0.5) to a point near k = (0.64, 0, −0.57). The least direct gap lies at the zone-boundary point k = (0, 0, 0.5). Here k is in the reciprocal axes of the conventional cell.", "In VASP's r²SCAN, the gap with spin–orbit coupling is 2.01 eV, against 2.06 eV without it."], "on_the_method": {"known_error": "On compounds with a large volume per atom in our tests, it missed measured formation enthalpies by 0.06 eV per atom and volumes by 1.7% on average. Its competing phases and elements may have used any of our builds. Put on one zero, their energies agreed within 0.13 meV per atom in nine of ten, but about one magnetic run in fifty ended in another state."}}, "run_times": {"relaxation_and_ground_state": ["The learned potential PET-OMat, first guess at the structure, which DFT may not use (12 atoms): 12 s on 4 vCPUs (AMD EPYC).", "Our DFT code, r²SCAN+rVV10 single point (12 atoms, 30 k-points, spin-polarised): 21 s on 4 vCPUs (Intel Xeon).", "Our DFT code, r²SCAN+rVV10 relaxation, 2 runs (12 atoms): 13 s (5×5×5 k-mesh, 3 steps) and 16 s (30 k-points, 6 steps) on 16 vCPUs.", "Our DFT code, r²SCAN+rVV10 single point with band energies, 2 runs (12 atoms, 30 k-points): 5 s (bands at 41 k-points) and 8 s (bands at 77 k-points) on 16 vCPUs.", "Our DFT code, r²SCAN+rVV10 single point with band energies (12 atoms, 30 k-points, bands at 10 k-points): 7 s on 4 vCPUs (AMD EPYC)."]}}